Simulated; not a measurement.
{"formula": "Ni6InBi", "space_group": "P4/mmm", "property": "magnetic moments under pressure", "method": {"name": "r²SCAN, from cells of slightly less and more volume with the shape and atoms relaxed, at 0 K", "program": "dft", "known_error": "In our tests of r²SCAN on three strongly magnetic metals, the net moment's fall with pressure was within 12% of the measured one in two of them, but three times too small in YFe₂, and in 29 crystals whose d ln m/d ln V was 1 or more, another meta-GGA found no magnetic order in half, and typically differed by a factor of two in the rest."}, "notes": ["The values leave out spin–orbit coupling."], "caution": "The crystal's structure or ground state is in some doubt; see the notes after the results.", "structure": {"cell": {"a": 3.738, "c": 7.474}, "sites": [["Ni", "1a", 0, 0, 0], ["Ni", "1b", 0, 0, 0.5], ["Ni", "4i", 0, 0.5, 0.2449], ["In", "1c", 0.5, 0.5, 0], ["Bi", "1d", 0.5, 0.5, 0.5]], "relaxed_in": "r²SCAN", "starting_structure": "a guess, made by putting other elements into a known structure and scaling its cell"}, "values": {"log_moment_slope_with_log_volume": 5.77, "hydrostatic_bulk_modulus_GPa": 168}, "ground_state": {"method": "r²SCAN", "program": "dft", "energy_above_hull_meV_per_atom": 130, "magnetic_order": "ferromagnetic", "kind_of_order_is_decided_in_this_method": false}, "notes_on_the_results": {"notes": ["With 2% less and more volume (steps of 0.02 in ln V), and the shape and atoms relaxed, in the same magnetic order, the pressure changes by +3.53 and −3.19 GPa, which is a bulk modulus of 168 GPa. Each 1% of volume changes a by 0.33% and c by 0.34%.", "The integral of the spin density's size, which is 0.06 μB per atom, changes by −11.43% when squeezed and by +11.67% when stretched, so d ln m/d ln V is 5.77. The net moment changes by −0.032 and +0.032 μB per formula unit.", "The remaining notes are on the crystal's structure and ground state.", "The magnetic order is undecided, since the lowest states are too close to rank with confidence. DFT often gives a metal weak moments that the real one lacks, so this one's may not be real."]}, "run_times": {"this_property": ["r²SCAN relaxation in a fixed cell, 7 runs (8 atoms, 968 k-points, spin-polarised): from 11 s to 20 s (both of those: 1 step) on 16 vCPUs, summing to 1.9 min."]}}